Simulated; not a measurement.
{"series": "Core levels after adsorption of the metal carbonyls on bare RuAl(110)", "what_changes": "the metal", "about": "These values are gathered from the members' own records, and the series may have further members that aren't given here. A pair of members is compared in the methods that have both. The methods disagree on it if two put it in opposite orders, each by more than any stated margin, and it's otherwise too close to tell if one is within that margin. Signs are counted likewise. A percentage is null where the mean size is within the margin. Agreement between methods doesn't show that they're right.", "quantities": [{"quantity": "shift of the named atom's line from the free molecule's, in eV", "methods_and_checks": ["Plane-wave PAW DFT in VASP 6.6.1, as the difference of total energies with and without a core hole, corrected on a surface for the hole's periodic images. Each functional takes the same structure, which r²SCAN+rVV10 in our DFT code relaxed, mostly from a learned potential's proposal. Each element's binding energies are tied to one measured line, so the functionals' agreement on their size shows little, and it's their changes between members that test them. The runs have a frozen core, and on our test molecules r²SCAN's 2p shifts of Al, Si, P and S were on average 6 to 7% larger than all-electron PySCF's, by up to 0.6 eV, and some metals' were off by as large a share or more. A small shift whose initial- and final-state parts nearly cancel can be off by a larger one. A member with unlike atoms of an element gives the sort that its note names. Unless the quantity names an element, that atom can be of another element from one member to the next, as the one that binds comes first. Outside metals each face has its own zero, its vacuum level, so a change of binding energy between faces includes that of their potentials, and spectra wouldn't show it as it stands. Members can differ in their site and coverage, and their own records have the known errors."], "members": [{"member": "Cr(CO)6", "note": "2p3/2 of Cr in Cr(CO)6, bonded to 6 C, and to 2 Al of the surface; counted from free Cr(CO)6's Cr bonded to 6 C; its sort is unchecked against measurements", "r²SCAN": -2.96, "RPBE": -2.97, "PBEsol": -2.88}, {"member": "Mo(CO)6", "note": "", "r²SCAN": -2.38, "RPBE": -2.37, "PBEsol": -2.27}], "agreement": {"margin": 0.1, "all methods": {"on_each_member's_sign": {"agree": 2, "disagree": 0}, "on_each_pair's_order": {"agree": 1, "disagree": 0}}, "RPBE against r²SCAN": {"on_each_member's_sign": {"agree": 2, "disagree": 0}, "on_each_pair's_order": {"agree": 1, "disagree": 0}, "mean_difference": 0.0, "mean_absolute_difference_as_percent_of_the_mean_size": 0.4, "mean_absolute_difference_in_changes_between_members_as_percent_of_their_mean_size": 3.4}, "PBEsol against r²SCAN": {"on_each_member's_sign": {"agree": 2, "disagree": 0}, "on_each_pair's_order": {"agree": 1, "disagree": 0}, "mean_difference": 0.095, "mean_absolute_difference_as_percent_of_the_mean_size": 3.6, "mean_absolute_difference_in_changes_between_members_as_percent_of_their_mean_size": 5.2}}}, {"quantity": "O 1s binding energy from the Fermi level, in eV", "methods_and_checks": ["Plane-wave PAW DFT in VASP 6.6.1, as the difference of total energies with and without a core hole, corrected on a surface for the hole's periodic images. Each functional takes the same structure, which r²SCAN+rVV10 in our DFT code relaxed, mostly from a learned potential's proposal. Each element's binding energies are tied to one measured line, so the functionals' agreement on their size shows little, and it's their changes between members that test them. The runs have a frozen core, and on our test molecules r²SCAN's 2p shifts of Al, Si, P and S were on average 6 to 7% larger than all-electron PySCF's, by up to 0.6 eV, and some metals' were off by as large a share or more. A small shift whose initial- and final-state parts nearly cancel can be off by a larger one. A member with unlike atoms of an element gives the sort that its note names. Unless the quantity names an element, that atom can be of another element from one member to the next, as the one that binds comes first. Outside metals each face has its own zero, its vacuum level, so a change of binding energy between faces includes that of their potentials, and spectra wouldn't show it as it stands. Members can differ in their site and coverage, and their own records have the known errors."], "members": [{"member": "Cr(CO)6", "note": "1s of O in Cr(CO)6, bonded to C, and to Ru of the surface; its sort is unchecked against measurements", "r²SCAN": 530.84, "RPBE": 530.89, "PBEsol": 531.04}, {"member": "Mo(CO)6", "note": "", "r²SCAN": 531.03, "RPBE": 531.05, "PBEsol": 531.21}, {"member": "W(CO)6", "note": "1s of O in W(CO)6, bonded to C, and to Ru of the surface; the mean of 3 at 530.90 and 1 at 532.13 in r²SCAN; its sort is unchecked against measurements", "r²SCAN": 531.21, "RPBE": 531.22, "PBEsol": 531.38}], "agreement": {"margin": 0.1, "all methods": {"on_each_member's_sign": {"agree": 3, "disagree": 0}, "on_each_pair's_order": {"agree": 3, "disagree": 0}}, "RPBE against r²SCAN": {"on_each_member's_sign": {"agree": 3, "disagree": 0}, "on_each_pair's_order": {"agree": 3, "disagree": 0}, "mean_difference": 0.0267, "mean_absolute_difference_as_percent_of_the_mean_size": 0.0, "mean_absolute_difference_in_changes_between_members_as_percent_of_their_mean_size": 10.8}, "PBEsol against r²SCAN": {"on_each_member's_sign": {"agree": 3, "disagree": 0}, "on_each_pair's_order": {"agree": 3, "disagree": 0}, "mean_difference": 0.183, "mean_absolute_difference_as_percent_of_the_mean_size": 0.0, "mean_absolute_difference_in_changes_between_members_as_percent_of_their_mean_size": 8.1}}}, {"quantity": "C 1s binding energy from the Fermi level, in eV", "methods_and_checks": ["Plane-wave PAW DFT in VASP 6.6.1, as the difference of total energies with and without a core hole, corrected on a surface for the hole's periodic images. Each functional takes the same structure, which r²SCAN+rVV10 in our DFT code relaxed, mostly from a learned potential's proposal. Each element's binding energies are tied to one measured line, so the functionals' agreement on their size shows little, and it's their changes between members that test them. The runs have a frozen core, and on our test molecules r²SCAN's 2p shifts of Al, Si, P and S were on average 6 to 7% larger than all-electron PySCF's, by up to 0.6 eV, and some metals' were off by as large a share or more. A small shift whose initial- and final-state parts nearly cancel can be off by a larger one. A member with unlike atoms of an element gives the sort that its note names. Unless the quantity names an element, that atom can be of another element from one member to the next, as the one that binds comes first. Outside metals each face has its own zero, its vacuum level, so a change of binding energy between faces includes that of their potentials, and spectra wouldn't show it as it stands. Members can differ in their site and coverage, and their own records have the known errors."], "members": [{"member": "Cr(CO)6", "note": "1s of C in Cr(CO)6, bonded to O and Cr, and to 2 Ru and Al of the surface; its sort is unchecked against measurements", "r²SCAN": 285.24, "RPBE": 285.26, "PBEsol": 285.48}, {"member": "Mo(CO)6", "note": "", "r²SCAN": 285.21, "RPBE": 285.2, "PBEsol": 285.43}, {"member": "W(CO)6", "note": "1s of C in W(CO)6, bonded to O and W, and to 2 Ru and Al of the surface; its sort is unchecked against measurements", "r²SCAN": 285.37, "RPBE": 285.37, "PBEsol": 285.58}], "agreement": {"margin": 0.1, "all methods": {"on_each_member's_sign": {"agree": 3, "disagree": 0}, "on_each_pair's_order": {"agree": 1, "disagree": 0, "too_close_to_tell": 2}}, "RPBE against r²SCAN": {"on_each_member's_sign": {"agree": 3, "disagree": 0}, "on_each_pair's_order": {"agree": 2, "disagree": 0, "too_close_to_tell": 1}, "mean_difference": 0.00333, "mean_absolute_difference_as_percent_of_the_mean_size": 0.0, "mean_absolute_difference_in_changes_between_members_as_percent_of_their_mean_size": 18.7}, "PBEsol against r²SCAN": {"on_each_member's_sign": {"agree": 3, "disagree": 0}, "on_each_pair's_order": {"agree": 1, "disagree": 0, "too_close_to_tell": 2}, "mean_difference": 0.223, "mean_absolute_difference_as_percent_of_the_mean_size": 0.1, "mean_absolute_difference_in_changes_between_members_as_percent_of_their_mean_size": 18.8}}}, {"quantity": "shift from the substrate's own line, of a surface atom that the species has changed, in eV", "methods_and_checks": ["Plane-wave PAW DFT in VASP 6.6.1, as the difference of total energies with and without a core hole, corrected on a surface for the hole's periodic images. Each functional takes the same structure, which r²SCAN+rVV10 in our DFT code relaxed, mostly from a learned potential's proposal. Each element's binding energies are tied to one measured line, so the functionals' agreement on their size shows little, and it's their changes between members that test them. The runs have a frozen core, and on our test molecules r²SCAN's 2p shifts of Al, Si, P and S were on average 6 to 7% larger than all-electron PySCF's, by up to 0.6 eV, and some metals' were off by as large a share or more. A small shift whose initial- and final-state parts nearly cancel can be off by a larger one. A member with unlike atoms of an element gives the sort that its note names. Unless the quantity names an element, that atom can be of another element from one member to the next, as the one that binds comes first. Outside metals each face has its own zero, its vacuum level, so a change of binding energy between faces includes that of their potentials, and spectra wouldn't show it as it stands. Members can differ in their site and coverage, and their own records have the known errors."], "members": [{"member": "Cr(CO)6", "note": "2p3/2 of surface Al bonded to 6 Ru and 3 Al, and to 2 C and Cr of the species; its sort is unchecked against measurements", "r²SCAN": 0.72, "RPBE": 0.69, "PBEsol": 0.68}, {"member": "Mo(CO)6", "note": "3d5/2 of surface Ru bonded to 6 Al and 4 Ru, and to C of the species; its sort is unchecked against measurements", "r²SCAN": 0.53, "RPBE": 0.5, "PBEsol": 0.49}, {"member": "W(CO)6", "note": "2p3/2 of surface Al bonded to 6 Ru and 3 Al, and to 2 C and W of the species; its sort is unchecked against measurements", "r²SCAN": 0.82, "RPBE": 0.78, "PBEsol": 0.78}], "agreement": {"margin": 0.1, "all methods": {"on_each_member's_sign": {"agree": 3, "disagree": 0}, "on_each_pair's_order": {"agree": 2, "disagree": 0, "too_close_to_tell": 1}}, "RPBE against r²SCAN": {"on_each_member's_sign": {"agree": 3, "disagree": 0}, "on_each_pair's_order": {"agree": 2, "disagree": 0, "too_close_to_tell": 1}, "mean_difference": -0.0333, "mean_absolute_difference_as_percent_of_the_mean_size": 4.8, "mean_absolute_difference_in_changes_between_members_as_percent_of_their_mean_size": 3.4}, "PBEsol against r²SCAN": {"on_each_member's_sign": {"agree": 3, "disagree": 0}, "on_each_pair's_order": {"agree": 2, "disagree": 0, "too_close_to_tell": 1}, "mean_difference": -0.04, "mean_absolute_difference_as_percent_of_the_mean_size": 5.8, "mean_absolute_difference_in_changes_between_members_as_percent_of_their_mean_size": 0.0}}}]}